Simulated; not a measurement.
{"formula": "Pd6SnTe2", "space_group": "I4mm", "property": "optical response and colour of a metal", "method": {"name": "r²SCAN", "program": "dft", "known_error": "In our tests on 21 metals, its reflectance near 633 nm missed the measured one by 4 percentage points in the median, but by 19 to 28 in copper, TiN and AuAl₂, and in an earlier test by 38 in VN."}, "notes": ["The spectrum is that of independent particles, without local fields or spin–orbit coupling. The free electrons' damping isn't calculated, but taken as 0.1 eV. The transitions between bands are smeared by 0.1 eV, and their lifetimes, which would smooth peaks and dips, are left out.", "A reflectance is a flat surface's at normal incidence, and the colour is that of its mirror reflection in daylight. They and ε are means over polarisations. The film is free-standing and has that mean ε, and the sunlight is AM1.5G. The sphere is far smaller than the wavelength, and a value for a range is a mean over photon energy.", "The lowest plasmon is taken as the first energy at which ε₁ rises through zero with an ε₂ under 2, or under 5 if that zero is sharp. The strongest peak of energy loss can lie far higher. Over 8 eV ε₁ often grazes zero, so the plasmon can be many eV wide, and another zero could have counted. Its energy hasn't been tested against measurement."], "structure": {"cell": {"a": 4.051, "c": 20.812}, "sites": [["Pd", "2a", 0, 0, 0], ["Pd", "2a", 0, 0, 0.3009], ["Pd", "4b", 0, 0.5, 0.094], ["Pd", "4b", 0, 0.5, 0.4053], ["Sn", "2a", 0, 0, 0.4981], ["Te", "2a", 0, 0, 0.1752], ["Te", "2a", 0, 0, 0.8169]], "relaxed_in": "r²SCAN", "starting_structure": "a calculated one from the Alexandria database"}, "values": {"unscreened_plasma_energy_of_free_electrons_eV": 3.46, "least_unscreened_plasma_energy_over_polarisations_eV": 1.81, "polarisation_of_plasmon_and_onset": "across c", "lowest_plasmon_eV": 14.36, "interband_onset_eV": null, "reflectance_percent": {"450 nm": 58, "550 nm": 61, "633 nm": 65, "650 nm": 65}, "permittivity_at_633_nm": {"ε1": -9.8, "ε2": 20}, "interband_ε2": {"0.5 eV": 66, "0.75 eV": 51, "1 eV": 49, "1.25 eV": 37, "1.5 eV": 30, "2 eV": 18, "3 eV": 6.7, "5 eV": 6.0}, "plasmonic_quality_−ε1/ε2_at_633_nm": 0.5, "colour_CIELAB": {"L*": 83, "a*": 0, "b*": 4, "C*": 4}, "sunlight_absorbed_by_an_opaque_piece_percent": 37, "daylight_through_a_10_nm_film_percent": 26, "width_of_hyperbolic_range_eV": 0.0, "absorption_of_a_small_sphere_in_water_um2_per_um3": {"400 to 700 nm": 23, "700 to 1350 nm": 4.2}, "mean_interband_ε2_from_800_to_2500_nm": 46}, "ground_state": {"method": "r²SCAN", "program": "dft", "energy_above_hull_meV_per_atom": 16, "magnetic_order": "none"}, "notes_on_the_results": {"notes": ["The free electrons' plasma energy is 3.46 eV (4.0 across c and 1.8 along c). The plasmon is given for light polarised across c, where the crystal conducts best. That polarisation's ε₁ first rises through zero at 0.82 eV, but with an ε₂ of 47 that is too damped to count as a plasmon. The lowest zero that is sharp, or has little loss, is the plasmon at 14.36 eV.", "Up to 8 eV, the mean ε₂ of the transitions between bands has a local peak of 67 at 0.6 eV. For light polarised across c, the ε₂ of the transitions between bands is already over 1 at 0.3 eV, the lowest energy that is looked at, so no onset is given. A clear window, in which it stays under 1 just above the plasmon, is looked for only where the plasmon lies under 5 eV.", "At 633 nm, depending on the polarisation, it reflects 67% across c and 61% along c, a contrast of 5 points by the unrounded values.", "The absorption of a small sphere of it in water has no strong, clear peak between 0.5 and 5 eV, but rises to 57 μm² per μm³ by 5 eV. The sphere's plasmon needs ε₁ near −3.5 and a small ε₂.", "From 5.77 eV to 6.84 eV, ε₁ is negative for one polarisation and positive for another, and that is the widest of several such stretches. But to count as hyperbolic it has to be larger in size than ε₂ in both, and no such range is 0.05 eV wide. Within that stretch it comes nearest at 6.16 eV, where ε is 0.86 + 4.7i across c and −0.68 + 5.5i along c."]}, "run_times": {"this_property": ["r²SCAN single point with independent-particle optics (9 atoms, 512 k-points, 159 bands, k·p interpolation between the k-points): 2.6 min on 4 vCPUs (AMD EPYC)."]}}